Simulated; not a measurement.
{"formula": "PaSc2Fe2", "space_group": "Immm", "property": "Mössbauer parameters", "of": {"nucleus": "57Fe"}, "method": {"name": "r²SCAN", "program": "dft", "known_error": "In our tests its isomer shifts missed 37 measured ones by 0.07 mm/s on average, and its splittings were typically a quarter off, but far more in FeSi, FeP and FeSe and where d orbitals are nearly degenerate."}, "notes": ["The parameters are for atoms at rest. Velocities are for the γ ray of 14.41 keV. The splitting has the sign of eQVzz, for the excited level's tabulated quadrupole moment Q of +160 mb (Stone, IAEA, INDC(NDS)-0833, 2021).", "The isomer shift is against α-iron, at room temperature, from the density at the nucleus by a straight line that is fitted to the measured shifts of 37 sites.", "Spin–orbit coupling is left out, which can move the gradients at and beside Pa. In our tests it moved some heavy elements' by next to nothing, and Bi's in Bi₂Se₃ by over half.", "The remaining notes are on the crystal's structure and ground state.", "Few compounds of Pa have been made, so a missing competing phase is likelier than usual.", "r²SCAN puts the magnetic metals Cr, Fe and Co too low in energy beside many of their compounds, so one that has been made can seem unstable, most of all where that element is among its competing phases.", "DFT can miss strong correlation in the 5f bands of protactinium, so the real states at the Fermi level may be quite different."], "values": {"sites": {"Fe": {"isomer_shift_mm_per_s": -0.36, "quadrupole_splitting_mm_per_s": 0.55, "Vzz_1e21_V_per_m2": 3.17, "asymmetry": 0.49, "Vzz_axis": "along b (towards a neighbouring Fe)"}}}, "structure": {"cell": {"a": 3.551, "b": 5.614, "c": 9.003}, "sites": [["Pa", "2a", 0, 0, 0], ["Sc", "4j", 0.5, 0, 0.302], ["Fe", "4h", 0, 0.2024, 0.5]], "relaxed_in": "r²SCAN", "starting_structure": "a calculated one from the Alexandria database"}, "ground_state": {"method": "r²SCAN", "program": "dft", "energy_above_hull_meV_per_atom": 61, "magnetic_order": "none"}, "notes_on_the_results": {"notes": ["By Löwdin's projections, Fe's d orbitals hold 7.02 electrons, and dxy + dx²−y² − (dxz + dyz)/2 − dz² is +0.10, with z along the axis of Vzz. These counts move charge from anions to cations, so they compare only between sites with like neighbours, and to about 0.03 electron. A positive imbalance makes Vzz more positive, but uneven p orbitals, which aren't counted, often outweigh it."]}, "run_times": {"this_property": ["r²SCAN single point with electric field gradients (5 atoms, 4,608 k-points): 17 s on 16 vCPUs (AMD EPYC).", "r²SCAN single point with electric field gradients (5 atoms, 2,160 k-points): 96 s on 4 vCPUs (Intel Xeon).", "r²SCAN single point (5 atoms, 1,152 k-points): 62 s on 4 vCPUs (Intel Xeon).", "Together these used 15 vCPU-minutes."]}}